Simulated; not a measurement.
{"formula": "Sc2AuSn", "space_group": "I4/mmm", "property": "electric field gradients and quadrupole couplings", "method": {"name": "r²SCAN", "program": "dft", "known_error": "These runs use the DFT code's usual PAW data, as the ground state did."}, "notes": ["The gradients are for atoms at rest. Vzz is the tensor's principal value of largest size. A coupling is the size of eQVzz/h, for the isotope's tabulated quadrupole moment Q (Stone, IAEA, INDC(NDS)-0833, 2021).", "Spin–orbit coupling is left out, which can move the gradients at and beside Au and Sn. In our tests it moved some heavy elements' by next to nothing, and Bi's in Bi₂Se₃ by over half.", "The gradients are those of the magnetic state, whose order, uneven filling of the orbitals or slight distortion can give a site a gradient or an asymmetry that the structure's symmetry forbids. Where it makes a site's atoms differ, the largest is given. An NQR line leaves out the hyperfine field of that order, which would split it."], "caution": "Some of these results are doubtful; see the notes after them.", "structure": {"cell": {"a": 4.469, "c": 8.234}, "sites": [["Sc", "4d", 0, 0.5, 0.25], ["Au", "2a", 0, 0, 0], ["Sn", "2b", 0, 0, 0.5]], "relaxed_in": "r²SCAN", "starting_structure": "a calculated one from the Alexandria database"}, "values": {"sites": {"Sc": {"Vzz_1e21_V_per_m2": null}, "Au": {"Vzz_1e21_V_per_m2": -18.8, "asymmetry": 0.0, "Vzz_axis": "along c", "isotope": "197Au", "quadrupole_coupling_size_MHz": 248, "highest_NQR_line_MHz": 124}, "Sn": {"Vzz_1e21_V_per_m2": -17.6, "asymmetry": 0.0}}}, "ground_state": {"method": "r²SCAN", "program": "dft", "energy_above_hull_meV_per_atom": 107, "magnetic_order": "antiferromagnetic", "kind_of_order_is_decided_in_this_method": false}, "notes_on_the_results": {"notes": ["In 10²¹ V/m², Vzz comes out as +0.45 (asymmetry 0.00) at Sc. That isn't given as a value, since it changes much with the k-points.", "By Löwdin's projections in the DFT code, Au's d orbitals hold 9.60 electrons, and dxy + dx²−y² − (dxz + dyz)/2 − dz² is +0.04, with z along the axis of Vzz. These counts move charge from anions to cations, so they compare only between sites with like neighbours, and to about 0.03 electron. A positive imbalance makes Vzz more positive, but uneven p orbitals, which aren't counted, often outweigh it.", "The gradient at Au is less sure than the known error says. Those of linear gold(I) were 11 to 38% too small, and those of square-planar gold(III) up to 1.9 mm/s off, most of all where the measured one is near zero.", "At Sn, a coarser mesh of k-points may change the gradient by up to a quarter, or by 0.04 × 10²¹ V/m² where it is small.", "The remaining notes are on the crystal's structure and ground state.", "The magnetic order is undecided, since the lowest states are too close to rank with confidence. DFT often gives a metal weak moments that the real one lacks, so this one's may not be real."]}, "run_times": {"this_property": ["r²SCAN single point with electric field gradients (8 atoms, 2,268 k-points, spin-polarised): 1.9 min on 16 vCPUs (Intel Xeon).", "r²SCAN single point with electric field gradients on a coarser k-mesh as a check (8 atoms, 1,152 k-points, spin-polarised): 4.9 min on 4 vCPUs (Intel Xeon).", "r²SCAN single point (8 atoms, 1,600 k-points, spin-polarised): 55 s on 16 vCPUs (Intel Xeon).", "Together these used 65 vCPU-minutes."]}}